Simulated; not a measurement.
{"formula": "ScHfZn3", "space_group": "Cmcm", "property": "Bader charges", "method": {"name": "r²SCAN, with Bader's analysis of the density", "program": "our DFT code", "known_error": "In our tests on over 100 crystals, our DFT code's and VASP's mean charges of an element differed by 0.01 e in the median, and by about 0.3 e at most, in perchlorates, where our DFT code's match a calculation with all the electrons."}, "notes": ["Sites are numbered by element in the order of the structure's list, and are given only where an element's atoms differ by 0.05 e or more.", "A Bader charge is not an oxidation state: in a salt it's usually smaller, and in an alloy it also counts how the atoms share the space.", "Our own script averages the atoms' charges, and gives any maximum of the density on a bond between two like atoms of a non-metal or metalloid to those atoms.", "Electrons between the atoms, as in an electride, count as an atom's unless the density has a maximum there.", "The values leave out spin–orbit coupling."], "structure": {"cell": {"a": 3.219, "b": 25.816, "c": 4.223}, "sites": [["Sc", "4c", 0, 0.0739, 0.25], ["Hf", "4c", 0, 0.784, 0.25], ["Zn", "4c", 0, 0.3796, 0.25], ["Zn", "4c", 0, 0.4761, 0.25], ["Zn", "4c", 0, 0.6731, 0.25]], "relaxed_in": "r²SCAN", "starting_structure": "a calculated one from the Alexandria database"}, "values": {"mean_charges_e": {"Sc": 1.53, "Hf": 0.98, "Zn": -0.84}, "charges_of_unlike_sites_e": {"Zn1": -0.79, "Zn2": -0.74, "Zn3": -0.97}, "mean_basin_volumes_Å3": {"Sc": 11.9, "Hf": 17.6, "Zn": 19.4}}, "ground_state": {"method": "r²SCAN", "program": "our DFT code", "energy_above_hull_meV_per_atom": 17, "magnetic_order": "none"}, "run_times": {"this_property": ["Our DFT code, r²SCAN single point with Bader charges (10 atoms, 540 k-points): 45 s on 4 vCPUs (AMD EPYC)."]}}